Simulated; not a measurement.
{"formula": "Sr2CaMg3", "space_group": "P4/mmm", "property": "electric field gradients and quadrupole couplings", "method": {"name": "r²SCAN", "program": "dft", "known_error": "In our tests on 74 crystals, 83 quadrupole couplings of various elements lay typically 10% from the measured ones, and within 25% four times in five, though small ones can be far off."}, "notes": ["The gradients are for atoms at rest. Vzz is the tensor's principal value of largest size. A coupling is the size of eQVzz/h, for the isotope's tabulated quadrupole moment Q (Stone, IAEA, INDC(NDS)-0833, 2021). A site's number counts its element's sites in the structure's order."], "caution": "Some of these results are doubtful; see the notes after them.", "structure": {"cell": {"a": 4.117, "c": 12.418}, "sites": [["Sr", "2g", 0, 0, 0.3266], ["Ca", "1a", 0, 0, 0], ["Mg", "1d", 0.5, 0.5, 0.5], ["Mg", "2h", 0.5, 0.5, 0.1484]], "relaxed_in": "r²SCAN", "starting_structure": "a calculated one from the Alexandria database"}, "values": {"sites": {"Sr": {"Vzz_1e21_V_per_m2": -0.88, "asymmetry": 0.0, "isotope": "87Sr", "quadrupole_coupling_size_MHz": 6.45, "highest_NQR_line_MHz": 1.08}, "Ca": {"Vzz_1e21_V_per_m2": 0.63, "asymmetry": 0.0, "isotope": "43Ca", "quadrupole_coupling_size_MHz": 0.622, "highest_NQR_line_MHz": 0.133}, "Mg1": {"Vzz_1e21_V_per_m2": 0.04}, "Mg2": {"Vzz_1e21_V_per_m2": -0.11, "asymmetry": 0.0, "Vzz_axis": "along c (towards a neighbouring Mg)", "isotope": "25Mg", "quadrupole_coupling_size_MHz": 0.552, "highest_NQR_line_MHz": 0.166}}}, "ground_state": {"method": "r²SCAN", "program": "dft", "energy_above_hull_meV_per_atom": 38, "magnetic_order": "none"}, "notes_on_the_results": {"notes": ["At Mg1, a coarser mesh of k-points changes the gradient by 22%.", "At Mg2, a coarser mesh of k-points changes the gradient by 18%.", "At Sr and Ca, a coarser mesh of k-points may change the gradient by up to a quarter, or by 0.04 × 10²¹ V/m² where it is small.", "At Mg1 the asymmetry comes out as 0.00, with Vzz along c, and 25Mg's coupling and highest NQR line as 0.179 and 0.054 MHz. Only Vzz is given as a value, and it shows only that the gradient is near zero, since in a metal so small a one may be mostly the k-mesh's noise."]}, "run_times": {"this_property": ["r²SCAN single point with electric field gradients (6 atoms, 1,960 k-points): 8 s on 16 vCPUs (AMD EPYC).", "r²SCAN single point with electric field gradients (6 atoms, 968 k-points): 14 s on 4 vCPUs (AMD EPYC).", "Together these used 3.1 vCPU-minutes."]}}